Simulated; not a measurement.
{"material": "amorphous Ta₅₇Hf₄₃ oxide", "family": "optical oxide films and glasses", "design": {"base": "Hf", "second": "Ta", "second_percent": 57, "third": null, "third_percent": 0, "fourth": null, "fourth_percent": 0}, "nominal_atomic_percent": {"Hf": 13.09, "O": 69.56, "Ta": 17.35}, "method": "One cell of this glass, which learned potentials quenched from the melt and DFT then relaxed. One cell's values scatter about the glass's. Springs kept the hot anions from pairing. So fast a quench leaves more disorder than a real glass has, and the composition may really crystallise or unmix. VASP then calculated the cells in r²SCAN+rVV10 at one k-point, without spin. A cell counts as relaxed if no force is over 0.15 eV/Å. A learned potential proposes how the ions follow a strain or a field, and directions in which it slides are pinned. That can leave one cell's modulus a fifth too high. The moduli are Voigt's averages, an upper bound. Neighbours are counted within 1.32 times the cation's usual distance to its three nearest anions, and their means are over the cations. The mean bond length averages each kind of bond's median. The formation energy is from the elements' crystals and molecules, whose runs had their own cutoff and k-meshes, with no correction. The electrons' responses are plain r²SCAN's. The spectrum is of independent electrons on a finer mesh, with the empty bands raised by HSE06's shift. Tauc's line is fitted where α is 30,000 to 200,000 per cm, and no gap is given where it ends well below the cells' lowest transitions. The index is at 633 nm, from ε∞ in a finite field, with that spectrum's dispersion.", "check_against_measurements": {"summary": "Against measurements on dense films and bulk glasses of oxides and oxynitrides, this method's mean error, and its root-mean-square error in a change, were: density 1% low and 5% (45 cases); Young's modulus 18% low and 21% (29 cases); index 1% high and 3% (34 cases); dielectric constant κ 3% low and 37% (76 cases); Tauc gap 13% low and 23% (31 cases, and 1 with no value). Over amorphous materials of all sorts, they were 1% high and 2% for 50 bond lengths, and 1% high and 13% for 53 coordination numbers. No formation energy or thermal conductivity was compared.", "properties": {"density": {"bar": "met", "least_change_taken_as_resolved": "12%"}, "Young's modulus": {"bar": "missed, with an error in a change of 21% (23% among films), against a bar of 11% and 64% for predicting no change", "least_change_taken_as_resolved": "26%"}, "refractive index": {"bar": "missed, with an error in a change of 4.1% among films, against a bar of 3.5% and 19% for predicting no change", "least_change_taken_as_resolved": "7%"}, "dielectric constant κ": {"bar": "missed, with an error in a change of 37% (45% among films), against a bar of 15% and 90% for predicting no change", "least_change_taken_as_resolved": "57%"}, "Tauc gap": {"bar": "missed, with an error in a change of 23%, against a bar of 9% and 39% for predicting no change", "least_change_taken_as_resolved": "26%"}, "mean bond length": {"bar": "missed, with an error in a change of 2.7% among films, against a bar of 2% and 22% for predicting no change", "least_change_taken_as_resolved": "4%"}, "mean coordination number": {"bar": "missed, with an error in a change of 13% (15% among films), against a bar of 10% and 69% for predicting no change", "least_change_taken_as_resolved": "17%"}}}, "atoms_in_the_cell": {"Hf": 13, "O": 71, "Ta": 18}, "density_g_per_cm3": 8.326, "youngs_modulus_gpa": 133.488, "mean_coordination": 6.161, "mean_bond_length_angstrom": 2.032, "formation_energy_ev_per_atom": -3.297, "static_dielectric_constant": 17.003, "refractive_index": 2.096, "tauc_gap_ev": 4.664, "bulk_modulus_gpa": 112.683, "shear_modulus_gpa": 51.241, "electronic_dielectric_constant": 4.232, "hse06_gap_between_levels_at_gamma_ev": 4.787, "failures": [], "structure_from_the_learned_potential": {"cubic_cell_side_angstrom": 11.076, "positions_angstrom": {"Hf": [[3.378, 7.3, 10.276], [9.938, 3.013, 3.93], [4.271, 1.06, 5.172], [1.982, 3.621, 4.639], [1.077, 5.765, 2.087], [8.452, 10.064, 5.895], [3.065, 9.097, 2.411], [1.835, 6.382, 6.646], [9.403, 8.925, 11.06], [6.626, 3.144, 2.606], [3.228, 10.536, 10.485], [0.514, 0.688, 6.401], [4.24, 6.259, 3.533]], "O": [[1.514, 0.46, 10.256], [4.47, 10.169, 6.029], [8.389, 0.775, 7.059], [4.614, 10.978, 3.466], [2.494, 0.544, 6.124], [5.854, 2.279, 4.43], [7.904, 3.423, 4.161], [7.719, 0.489, 4.689], [9.338, 2.964, 5.918], [8.735, 3.557, 1.851], [10.346, 7.474, 10.048], [4.599, 2.777, 8.73], [9.16, 10.762, 1.1], [8.925, 5.266, 7.086], [2.668, 7.052, 2.407], [0.487, 2.087, 4.885], [0.462, 7.58, 5.501], [10.686, 5.183, 0.695], [1.457, 9.605, 3.526], [3.297, 5.179, 7.409], [8.283, 7.801, 1.177], [9.804, 2.073, 10.667], [4.684, 2.117, 1.982], [5.611, 7.098, 2.073], [7.538, 9.328, 10.398], [7.757, 6.841, 8.84], [11.035, 7.316, 2.806], [10.796, 1.92, 7.841], [7.256, 1.383, 9.469], [4.762, 9.558, 1.11], [2.623, 8.741, 0.376], [5.747, 1.392, 6.777], [0.265, 4.368, 3.438], [9.856, 10.861, 9.648], [0.686, 1.673, 1.49], [8.694, 3.237, 8.438], [6.167, 3.593, 0.579], [0.143, 5.933, 7.773], [3.001, 8.115, 6.513], [5.709, 5.2, 8.492], [9.174, 9.396, 3.771], [0.145, 9.72, 0.615], [8.276, 9.119, 7.629], [5.25, 6.43, 5.218], [8.101, 4.79, 10.33], [7.032, 1.216, 2.09], [6.832, 9.906, 2.132], [4.209, 5.583, 10.98], [4.202, 8.355, 3.913], [10.473, 10.293, 5.608], [4.993, 0.56, 10.752], [6.648, 3.819, 6.72], [1.726, 6.191, 0.113], [3.076, 2.833, 0.19], [3.687, 3.082, 5.839], [10.769, 4.279, 9.436], [6.889, 8.903, 5.258], [3.002, 0.146, 1.481], [3.618, 0.309, 8.563], [5.519, 7.834, 10.357], [6.007, 10.3, 8.418], [2.01, 6.869, 8.845], [9.662, 1.251, 3.111], [5.533, 7.886, 7.503], [2.796, 1.898, 3.741], [2.593, 5.599, 4.736], [3.397, 9.04, 9.071], [0.851, 4.231, 6.259], [2.537, 4.104, 2.328], [5.106, 4.586, 2.706], [1.144, 10.153, 7.597]], "Ta": [[10.356, 4.065, 7.419], [8.437, 10.957, 2.814], [5.332, 0.254, 1.775], [0.427, 6.092, 9.74], [11.014, 0.423, 0.133], [9.424, 3.896, 0.154], [6.845, 8.547, 8.723], [2.938, 9.889, 7.341], [11.044, 8.653, 4.115], [4.673, 3.965, 7.333], [7.341, 2.278, 5.743], [6.439, 8.28, 0.972], [4.423, 4.062, 0.864], [9.027, 1.329, 8.803], [2.511, 2.016, 1.841], [5.199, 8.301, 5.674], [7.557, 5.029, 8.447], [5.48, 0.951, 8.82]]}}, "structure_relaxed_by_dft": {"cubic_cell_side_angstrom": 11.022, "positions_angstrom": {"Hf": [[3.375, 7.259, 10.203], [9.887, 3.016, 3.879], [4.251, 1.045, 5.122], [1.983, 3.597, 4.607], [1.077, 5.752, 2.072], [8.407, 9.996, 5.881], [3.054, 9.056, 2.399], [1.807, 6.349, 6.608], [9.378, 8.877, 11.021], [6.606, 3.134, 2.593], [3.206, 10.479, 10.439], [0.506, 0.695, 6.36], [4.229, 6.213, 3.522]], "O": [[1.488, 0.448, 10.214], [4.468, 10.13, 6.008], [8.332, 0.774, 7.021], [4.554, 10.887, 3.434], [2.482, 0.546, 6.098], [5.829, 2.259, 4.397], [7.864, 3.438, 4.155], [7.654, 0.466, 4.669], [9.293, 2.926, 5.884], [8.711, 3.539, 1.85], [10.308, 7.448, 9.989], [4.566, 2.8, 8.736], [9.105, 10.731, 1.092], [8.877, 5.238, 7.015], [2.675, 7.009, 2.387], [0.489, 2.09, 4.842], [0.429, 7.536, 5.482], [10.643, 5.173, 0.673], [1.466, 9.569, 3.534], [3.273, 5.154, 7.36], [8.267, 7.741, 1.187], [9.751, 2.054, 10.619], [4.65, 2.11, 1.963], [5.58, 7.044, 2.065], [7.499, 9.294, 10.383], [7.747, 6.828, 8.8], [10.984, 7.298, 2.76], [10.742, 1.913, 7.812], [7.216, 1.388, 9.444], [4.734, 9.496, 1.076], [2.607, 8.69, 0.367], [5.703, 1.419, 6.766], [0.262, 4.379, 3.419], [9.809, 10.788, 9.615], [0.651, 1.697, 1.506], [8.648, 3.227, 8.41], [6.174, 3.54, 0.555], [0.125, 5.894, 7.741], [2.987, 8.079, 6.455], [5.673, 5.217, 8.43], [9.116, 9.326, 3.75], [0.151, 9.663, 0.689], [8.266, 9.099, 7.629], [5.231, 6.357, 5.216], [8.04, 4.795, 10.29], [6.998, 1.208, 2.081], [6.782, 9.842, 2.136], [4.225, 5.534, 10.867], [4.193, 8.298, 3.899], [10.422, 10.253, 5.562], [4.965, 0.572, 10.715], [6.625, 3.812, 6.688], [1.759, 6.148, 0.106], [3.051, 2.808, 0.157], [3.667, 3.06, 5.803], [10.714, 4.239, 9.395], [6.856, 8.843, 5.24], [2.975, 0.132, 1.465], [3.587, 0.328, 8.533], [5.5, 7.787, 10.293], [5.969, 10.26, 8.39], [1.996, 6.845, 8.782], [9.614, 1.23, 3.126], [5.492, 7.845, 7.488], [2.795, 1.873, 3.717], [2.573, 5.581, 4.701], [3.396, 8.998, 9.013], [0.857, 4.214, 6.225], [2.524, 4.068, 2.311], [5.085, 4.552, 2.669], [1.115, 10.107, 7.565]], "Ta": [[10.306, 4.044, 7.379], [8.376, 10.892, 2.812], [5.302, 0.248, 1.748], [0.435, 6.055, 9.704], [10.946, 0.422, 0.174], [9.373, 3.884, 0.132], [6.803, 8.523, 8.699], [2.917, 9.85, 7.298], [10.983, 8.619, 4.092], [4.656, 3.949, 7.294], [7.324, 2.263, 5.716], [6.423, 8.224, 0.965], [4.422, 4.02, 0.819], [8.982, 1.312, 8.777], [2.494, 2.012, 1.818], [5.161, 8.239, 5.654], [7.521, 5.025, 8.393], [5.438, 0.98, 8.78]]}}, "run_times": ["melt and quench on the learned potential PET-MAD-S 1.6 (with VASP's single points, to correct its pressure), 3 runs (102 atoms): 6,448 to 11,644 s each on 4 vCPUs (AMD EPYC).", "r²SCAN+rVV10 relaxation in VASP, 6 runs (98 to 102 atoms): 469 to 3,052 s each on 16 vCPUs (AMD EPYC, Intel Xeon).", "r²SCAN response to a field in VASP, 4 runs (98 to 102 atoms): 1,557 to 2,484 s each on 16 vCPUs (AMD EPYC, Intel Xeon).", "r²SCAN response to a field in VASP (again, by damped steps, as the Born charges had missed their sum rule) (102 atoms): 4,339 s on 16 vCPUs (AMD EPYC).", "r²SCAN+rVV10 force constants in VASP, 4 runs (98 to 102 atoms): 598 to 885 s each on 16 vCPUs (AMD EPYC, Intel Xeon).", "r²SCAN+rVV10 elastic constants in VASP, 6 runs (98 to 102 atoms): 880 to 1,564 s each on 16 vCPUs (AMD EPYC).", "HSE06 levels in VASP, 4 runs (98 to 102 atoms): 168 to 384 s each on 16 vCPUs (AMD EPYC, Intel Xeon).", "r²SCAN optical spectrum in VASP, 4 runs (98 to 102 atoms): 570 to 826 s each on 16 vCPUs (AMD EPYC, Intel Xeon).", "melt and quench on the learned potential PET-MAD-S 1.6, 3 runs (98 to 102 atoms): 4,179 to 4,637 s each on 4 vCPUs (Intel Xeon)."]}